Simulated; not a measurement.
{"formula": "Be2SiO4", "space_group": "R-3", "property": "the elastic constants, and the bulk, shear and Young's moduli", "method": {"name": "small strains, starting from the crystal as relaxed in vdW-DF3-opt2", "program": "VASP 6.6.1", "run_in": "vdW-DF3-opt2", "as_run": ["VASP strained the relaxed crystal, in vdW-DF3-opt2."], "in_general": "The cell is strained slightly along each independent direction, its atoms are relaxed, and the elastic constants are read from the stresses, in the ground state's own method and magnetic order. The moduli are Hill's means for a dense polycrystal at 0 K. They say how a perfect crystal gives at first, and nothing of when it yields or breaks. Our DFT code, VASP or ABINIT gives the forces and stresses, and our own scripts fit the constants to them. Outside our DFT code they also relax the atoms, and they correct VASP's stress for its cutoff."}, "notes": ["VASP strained the relaxed crystal, in vdW-DF3-opt2."], "values": {"bulk_modulus_in_GPa": 182, "shear_modulus_in_GPa": 96, "Young's_modulus_in_GPa": 245}, "structure": {"cell": {"a": 12.517, "c": 8.28}, "sites": [["Be", "18f", 0.016, 0.2101, 0.4156], ["Be", "18f", 0.0178, 0.2119, 0.0844], ["Si", "18f", 0.0163, 0.2118, 0.7499], ["O", "18f", 0.0004, 0.6675, 0.5834], ["O", "18f", 0.0871, 0.209, 0.5842], ["O", "18f", 0.088, 0.2095, 0.2498], ["O", "18f", 0.0883, 0.2102, 0.9157]], "relaxed_in": "vdW-DF3-opt2", "starting_structure": "a measured one from the Crystallography Open Database"}, "notes_on_the_results": {"notes": ["Elastic constants in GPa (atoms relaxed under strains of about 1%, x along a and y in the plane of a and b): C₁₁ = 314, C₁₂ = 137, C₁₃ = 87.9, C₃₃ = 383, C₄₄ = 84.1, C₁₄ = 0.3, C₁₅ = −0.1.", "A polycrystal, by Hill's mean: bulk modulus 182 GPa, shear modulus 95.9 GPa, Young's modulus 245 GPa, Poisson's ratio 0.28."]}, "run_times": {"this_calculation": ["The learned potential PET-OMat, finite-difference Hessian to precondition DFT's relaxation, 5 runs (42 atoms): 15 to 30 s each on 4 vCPUs (AMD EPYC), summing to 2.2 min.", "VASP, vdW-DF3-opt2 relaxation in a fixed cell for the elastic constants, 5 runs (42 atoms, 4×4×4 k-mesh): from 3.3 min (2 steps) to 14 min (3 steps) on 32 vCPUs, summing to 45 min.", "Together these used 24 vCPU-hours."]}}